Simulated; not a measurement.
{"material": "ZrPd₃ on SiGe(001)", "family": "metallic compounds on silicon and germanium", "design": {"semiconductor": "SiGe", "face": "(001)", "contact": "ZrPd3"}, "name": "ZrPd₃ on SiGe(001)", "semiconductor": "SiGe", "semiconductor_face": "(001)", "contact": "ZrPd3", "contact_structure": "relaxed from COD 1523504", "contact_space_group": "P6_3/mmc", "spin": "none, so any magnetic order is left out", "terminating_element": null, "segregated_element": null, "method": "Periodic cells of alternating semiconductor and contact, each with two interfaces and its own orientation of the contact, which takes the strain. The learned potential PET-MAD chose each cell's endings and arrangement. Our DFT code then relaxed all but the semiconductor's middle in r²SCAN (PAW, 480 eV). A barrier joins r²SCAN's Fermi level to the bulk's HSE06 band edges through the electrostatic potential in that middle, with spin–orbit coupling in the valence edge. It and the interface energy are means of the cell's two interfaces. The interface energy is against the bulk semiconductor and the strained contact, whose strain energy is the learned potential's, at the chemical potentials given, which are in the middle of any range that is left free, and against the pure element for any added atoms. That with no reservoir has each cell at the potentials that favour it least, of those that the two crystals allow. A relaxation has settled once its forces are under 0.12 eV/Å and the next step promises under 0.03 eV, or once they are under 0.35 eV/Å and two steps have gained under 0.03 eV.", "check_against_measurements": {"summary": "This method failed its comparison with measurements on such contacts. Against published barriers of 12 compound contacts on Si and Ge, half of them sputtered nitrides and most with one reading, it was 0.30 eV off (root mean square). The difference between two contacts was 0.36 eV off, which is worse than the 0.26 eV of predicting none, and had the right sign in only 7 of 18 pairs that differ by 0.2 eV or more. Three of the nitrides, including the worst miss, had an amorphous layer at the interface, which the calculation lacks, but it fails without them too. SiGe and interface energies are unchecked. So these values are this method's, and aren't known to be a real contact's.", "properties": {}}, "notes": ["every interface is clean and at 0 K; the search lets the outer 3 to 4 Å of each crystal mix, which for a reactive metal can take up most or all of the contact, as that may be only 11 Å thick", "the search is short and can miss the lowest arrangement, and the barriers have no image lowering or band bending", "the k-mesh is shifted to leave out the zone's centre, so states at a band's very edge aren't sampled; a negative barrier means that the Fermi level lies in the band, and its size is rough", "VASP supplied the band edges' small steps from the k-mesh to the true extrema, and the spin–orbit shift", "SiGe is an ordered crystal, which stands for the alloy with equal parts"], "caution": "Some of these results are doubtful; see the notes after them.", "electron_barrier_eV": 0.85, "hole_barrier_eV": 0.19, "hse06_band_gap_eV": 1.03, "interface_energy_J_per_m2": 0.87, "interface_energy_with_no_reservoir_J_per_m2": 1.05, "values_are": "means over the cells", "cells_without_a_result": 0, "barrier_standard_error_eV": 0.14, "barrier_standard_error_is": "from the 0.14 eV by which such a contact's cells usually scatter", "chemical_potentials_against_the_elements_eV": {"Si": 0.01, "Ge": 0.01, "Zr": -1.73, "Pd": -0.57}, "cells": [{"contact_face": "(0001)", "contact_strains_percent": [-1.7, -5.5], "area_angstrom2": 76.9, "formula": "Ge40Pd75Si44Zr24", "electron_barrier_eV": 0.85, "hole_barrier_eV": 0.19, "interface_energy_J_per_m2": 0.87, "depth_of_the_deepest_atom_whose_bonding_differs_from_the_bulks_angstrom": 4.1, "k_mesh": [6, 2, 1], "largest_force_eV_per_angstrom": 0.068, "relaxation_settled": true, "thickest_mixed_layer_angstrom": 3.7, "contact_atoms": 99, "contact_atoms_over_3.6_angstrom_from_the_semiconductors": 59, "structure_from_the_learned_potential": {"lattice_angstrom": [[3.921, 3.921, 0.0], [-11.762, 7.841, 0.0], [-2.023, 3.566, 42.963]], "species": ["Pd", "Pd", "Pd", "Pd", "Pd", "Zr", "Pd", "Zr", "Pd", "Pd", "Pd", "Zr", "Si", "Pd", "Pd", "Zr", "Zr", "Pd", "Zr", "Pd", "Pd", "Pd", "Si", "Pd", "Si", "Si", "Si", "Pd", "Ge", "Pd", "Pd", "Ge", "Pd", "Ge", "Ge", "Ge", "Si", "Si", "Si", "Si", "Si", "Ge", "Ge", "Ge", "Ge", "Ge", "Si", "Si", "Si", "Si", "Si", "Ge", "Ge", "Ge", "Ge", "Ge", "Si", "Si", "Si", "Si", "Si", "Ge", "Ge", "Ge", "Ge", "Ge", "Si", "Si", "Si", "Si", "Si", "Ge", "Ge", "Ge", "Ge", "Ge", "Si", "Si", "Si", "Si", "Si", "Ge", "Ge", "Ge", "Ge", "Ge", "Si", "Si", "Si", "Si", "Si", "Ge", "Ge", "Ge", "Ge", "Ge", "Si", "Si", "Si", "Si", "Si", "Ge", "Ge", "Ge", "Pd", "Ge", "Ge", "Pd", "Pd", "Pd", "Si", "Si", "Zr", "Pd", "Pd", "Zr", "Zr", "Pd", "Pd", "Pd", "Pd", "Si", "Si", "Pd", "Pd", "Pd", "Pd", "Pd", "Pd", "Pd", "Pd", "Zr", "Pd", "Zr", "Zr", "Zr", "Zr", "Zr", "Pd", "Pd", "Pd", "Pd", "Pd", "Pd", "Pd", "Pd", "Pd", "Pd", "Pd", "Pd", "Pd", "Pd", "Pd", "Pd", "Pd", "Pd", "Zr", "Zr", "Zr", "Zr", "Zr", "Zr", "Pd", "Pd", "Pd", "Pd", "Pd", "Pd", "Pd", "Pd", "Pd", "Pd", "Pd", "Pd", "Pd", "Pd", "Pd", "Pd", "Pd", "Pd", "Zr", "Zr", "Zr"], "cartesian_positions_angstrom": [[-1.372, 4.072, -16.404], [-0.727, 1.455, -16.412], [-6.58, 5.386, -16.305], [1.192, 3.412, -16.402], [-2.01, 6.694, -16.285], [-9.89, 8.651, -16.364], [-3.979, 4.744, -16.263], [-4.673, 7.373, -16.187], [-7.945, 10.578, -16.415], [-7.254, 8.018, -16.289], [-5.316, 9.936, -16.37], [0.639, 6.007, -16.144], [-4.651, 3.528, -14.203], [-0.727, 2.898, -13.967], [-3.049, 7.79, -13.949], [-7.701, 6.47, -13.992], [2.496, 3.969, -14.025], [-8.42, 9.1, -13.992], [-2.269, 5.033, -13.844], [-4.997, 5.871, -13.808], [-10.434, 7.047, -14.155], [-5.71, 8.448, -13.36], [1.018, 1.484, -13.422], [-3.318, 1.801, -13.19], [0.339, 3.639, -11.89], [-3.834, 7.824, -11.776], [-9.755, 7.504, -11.984], [-4.958, 3.775, -11.832], [-7.39, 8.17, -11.505], [-9.417, 9.913, -11.423], [-2.052, 3.615, -11.324], [-3.932, 5.713, -10.562], [-0.149, 1.592, -10.524], [-7.734, 5.899, -10.332], [-0.046, 5.764, -10.536], [-7.471, 10.808, -10.302], [-5.772, 9.878, -8.919], [-1.997, 5.817, -9.119], [-1.962, 1.924, -9.109], [1.687, 1.973, -9.091], [-5.77, 5.832, -9.004], [-5.857, 7.835, -7.633], [-1.946, 7.78, -7.653], [-9.736, 7.925, -7.584], [-1.984, 3.875, -7.672], [1.883, 3.915, -7.662], [-0.024, -0.002, -6.282], [-3.898, 7.84, -6.248], [-7.798, 7.86, -6.216], [-0.044, 3.918, -6.246], [-3.917, 3.907, -6.254], [0.0, 1.96, -4.852], [-7.841, 5.881, -4.852], [-7.841, 9.802, -4.852], [0.0, 5.881, -4.852], [-3.921, 5.881, -4.852], [-5.881, 9.802, -3.465], [-1.96, 5.881, -3.465], [-5.881, 5.881, -3.465], [1.96, 1.96, -3.465], [-1.96, 1.96, -3.465], [-9.802, 7.841, -2.079], [-5.881, 3.921, -2.079], [-5.881, 7.841, -2.079], [1.96, 3.921, -2.079], [-1.96, 3.921, -2.079], [-3.921, 7.841, -0.693], [0.0, 3.921, -0.693], [-3.921, 3.921, -0.693], [-7.841, 7.841, -0.693], [0.0, 0.0, -0.693], [-7.841, 5.881, 0.693], [0.0, 5.881, 0.693], [-3.921, 5.881, 0.693], [-7.841, 9.802, 0.693], [0.0, 1.96, 0.693], [-1.96, 5.881, 2.079], [1.96, 1.96, 2.079], [-1.96, 1.96, 2.079], [-5.881, 5.881, 2.079], [-5.881, 9.802, 2.079], [-5.881, 3.921, 3.465], [1.96, 3.921, 3.465], [-1.96, 3.921, 3.465], [-5.881, 7.841, 3.465], [-9.802, 7.841, 3.465], [0.0, 3.921, 4.852], [-7.841, 7.841, 4.852], [0.0, 0.0, 4.852], [-3.921, 3.921, 4.852], [-3.921, 7.841, 4.852], [-0.021, 5.88, 6.252], [-7.905, 9.795, 6.225], [0.028, 1.962, 6.228], [-3.919, 5.871, 6.253], [-7.799, 5.889, 6.256], [-1.935, 1.968, 7.575], [-5.908, 9.942, 7.522], [-1.974, 5.864, 7.684], [-5.843, 5.91, 7.736], [1.922, 1.958, 7.734], [-6.11, 8.082, 8.938], [-2.074, 7.799, 9.169], [-1.874, 3.858, 9.037], [-7.989, 10.284, 10.097], [2.066, 3.984, 8.994], [-9.995, 7.808, 9.166], [-4.671, 6.196, 10.002], [0.128, 3.289, 10.31], [-7.912, 7.34, 10.43], [-3.815, 3.813, 10.46], [-4.165, 8.652, 10.437], [-6.194, 10.379, 12.071], [-9.943, 9.408, 11.894], [-1.85, 3.933, 12.192], [2.872, 4.862, 11.569], [-2.553, 6.786, 12.04], [0.136, 5.936, 12.151], [-5.372, 7.632, 12.406], [-4.492, 4.849, 12.44], [-7.215, 5.563, 12.512], [0.519, 3.538, 12.581], [-7.904, 8.215, 12.627], [-9.051, 7.381, 14.619], [-7.074, 9.387, 14.628], [-0.579, 2.789, 14.55], [-1.248, 5.444, 14.54], [1.444, 4.784, 14.445], [-1.923, 8.073, 14.652], [-7.674, 11.995, 14.011], [-3.843, 6.151, 14.69], [-3.234, 3.503, 14.661], [-6.459, 6.782, 14.843], [-9.657, 10.037, 14.698], [-4.486, 8.706, 14.905], [-0.139, 4.36, 16.912], [-6.691, 10.914, 17.016], [-5.365, 5.671, 17.064], [-3.385, 7.611, 17.136], [-2.087, 2.374, 16.965], [-8.629, 8.932, 17.058], [-0.815, 6.963, 17.021], [0.494, 1.733, 16.963], [-6.058, 8.298, 17.163], [-2.743, 5.027, 17.029], [2.483, 3.732, 16.976], [-7.99, 6.36, 17.161], [-1.239, 5.463, 19.397], [-7.78, 12.006, 19.406], [-6.472, 6.778, 19.509], [-3.855, 6.117, 19.464], [1.368, 4.813, 19.376], [-9.094, 7.437, 19.485], [-0.586, 2.856, 19.368], [-7.131, 9.399, 19.486], [-1.891, 8.081, 19.467], [-3.198, 3.5, 19.417], [-9.74, 10.046, 19.439], [-4.514, 8.74, 19.526], [-2.342, 6.565, 21.841], [-1.035, 1.337, 21.797], [-7.575, 7.879, 21.91], [0.269, 5.887, 21.787], [-10.193, 8.511, 21.855], [-4.968, 7.199, 21.875], [-1.666, 3.951, 21.783], [-8.206, 10.497, 21.852], [-6.896, 5.273, 21.874], [0.911, 3.31, 21.802], [-5.631, 9.855, 21.883], [-4.316, 4.617, 21.824], [-0.592, 2.849, 24.196], [-7.113, 9.397, 24.307], [-1.895, 8.091, 24.224], [-3.863, 6.118, 24.226], [1.367, 4.803, 24.201], [-9.086, 7.429, 24.308], [-1.244, 5.461, 24.178], [-7.779, 11.997, 24.248], [-6.462, 6.773, 24.327], [-3.213, 3.504, 24.168], [-9.731, 10.041, 24.219], [-4.51, 8.736, 24.215]]}, "structure_relaxed_in_r2scan": {"lattice_angstrom": [[3.921, 3.921, 0.0], [-11.762, 7.841, 0.0], [-1.962, 3.601, 42.945]], "species": ["Pd", "Pd", "Pd", "Pd", "Pd", "Zr", "Pd", "Zr", "Pd", "Pd", "Pd", "Zr", "Si", "Pd", "Pd", "Zr", "Zr", "Pd", "Zr", "Pd", "Pd", "Pd", "Si", "Pd", "Si", "Si", "Si", "Pd", "Ge", "Pd", "Pd", "Ge", "Pd", "Ge", "Ge", "Ge", "Si", "Si", "Si", "Si", "Si", "Ge", "Ge", "Ge", "Ge", "Ge", "Si", "Si", "Si", "Si", "Si", "Ge", "Ge", "Ge", "Ge", "Ge", "Si", "Si", "Si", "Si", "Si", "Ge", "Ge", "Ge", "Ge", "Ge", "Si", "Si", "Si", "Si", "Si", "Ge", "Ge", "Ge", "Ge", "Ge", "Si", "Si", "Si", "Si", "Si", "Ge", "Ge", "Ge", "Ge", "Ge", "Si", "Si", "Si", "Si", "Si", "Ge", "Ge", "Ge", "Ge", "Ge", "Si", "Si", "Si", "Si", "Si", "Ge", "Ge", "Ge", "Pd", "Ge", "Ge", "Pd", "Pd", "Pd", "Si", "Si", "Zr", "Pd", "Pd", "Zr", "Zr", "Pd", "Pd", "Pd", "Pd", "Si", "Si", "Pd", "Pd", "Pd", "Pd", "Pd", "Pd", "Pd", "Pd", "Zr", "Pd", "Zr", "Zr", "Zr", "Zr", "Zr", "Pd", "Pd", "Pd", "Pd", "Pd", "Pd", "Pd", "Pd", "Pd", "Pd", "Pd", "Pd", "Pd", "Pd", "Pd", "Pd", "Pd", "Pd", "Zr", "Zr", "Zr", "Zr", "Zr", "Zr", "Pd", "Pd", "Pd", "Pd", "Pd", "Pd", "Pd", "Pd", "Pd", "Pd", "Pd", "Pd", "Pd", "Pd", "Pd", "Pd", "Pd", "Pd", "Zr", "Zr", "Zr"], "cartesian_positions_angstrom": [[-1.439, 4.033, -16.43], [-0.792, 1.438, -16.482], [-6.659, 5.343, -16.315], [1.124, 3.38, -16.491], [-2.086, 6.656, -16.279], [-9.983, 8.657, -16.265], [-4.055, 4.699, -16.3], [-4.734, 7.335, -16.186], [-8.001, 10.557, -16.381], [-7.324, 7.989, -16.259], [-5.396, 9.913, -16.313], [0.564, 5.954, -16.137], [-4.762, 3.481, -14.238], [-0.705, 2.873, -14.008], [-3.104, 7.731, -13.841], [-7.761, 6.41, -13.988], [2.43, 3.954, -14.12], [-8.459, 9.067, -13.921], [-2.368, 4.915, -13.848], [-5.089, 5.828, -13.805], [-10.514, 7.039, -14.052], [-5.783, 8.403, -13.53], [0.981, 1.474, -13.278], [-3.353, 1.804, -13.246], [0.377, 3.655, -11.95], [-4.142, 7.845, -11.788], [-9.73, 7.545, -11.914], [-4.689, 3.878, -11.867], [-7.324, 8.21, -11.476], [-9.36, 9.934, -11.39], [-1.95, 3.576, -11.35], [-3.903, 5.785, -10.512], [-0.118, 1.586, -10.551], [-7.758, 5.893, -10.344], [-0.015, 5.826, -10.523], [-7.418, 10.775, -10.27], [-5.749, 9.88, -8.866], [-1.962, 5.856, -9.08], [-1.92, 1.92, -9.102], [1.692, 1.965, -9.079], [-5.782, 5.827, -9.008], [-5.855, 7.821, -7.63], [-1.94, 7.794, -7.627], [-9.718, 7.939, -7.562], [-1.968, 3.881, -7.674], [1.914, 3.914, -7.663], [-0.005, -0.004, -6.268], [-3.898, 7.839, -6.241], [-7.786, 7.863, -6.201], [-0.022, 3.919, -6.247], [-3.904, 3.91, -6.244], [0.0, 1.96, -4.852], [-7.841, 5.881, -4.852], [-7.841, 9.802, -4.852], [0.0, 5.881, -4.852], [-3.921, 5.881, -4.852], [-5.881, 9.802, -3.465], [-1.96, 5.881, -3.465], [-5.881, 5.881, -3.465], [1.96, 1.96, -3.465], [-1.96, 1.96, -3.465], [-9.802, 7.841, -2.079], [-5.881, 3.921, -2.079], [-5.881, 7.841, -2.079], [1.96, 3.921, -2.079], [-1.96, 3.921, -2.079], [-3.921, 7.841, -0.693], [0.0, 3.921, -0.693], [-3.921, 3.921, -0.693], [-7.841, 7.841, -0.693], [0.0, 0.0, -0.693], [-7.841, 5.881, 0.693], [0.0, 5.881, 0.693], [-3.921, 5.881, 0.693], [-7.841, 9.802, 0.693], [0.0, 1.96, 0.693], [-1.96, 5.881, 2.079], [1.96, 1.96, 2.079], [-1.96, 1.96, 2.079], [-5.881, 5.881, 2.079], [-5.881, 9.802, 2.079], [-5.881, 3.921, 3.465], [1.96, 3.921, 3.465], [-1.96, 3.921, 3.465], [-5.881, 7.841, 3.465], [-9.802, 7.841, 3.465], [0.0, 3.921, 4.852], [-7.841, 7.841, 4.852], [0.0, 0.0, 4.852], [-3.921, 3.921, 4.852], [-3.921, 7.841, 4.852], [-0.031, 5.886, 6.239], [-7.885, 9.796, 6.233], [0.027, 1.96, 6.215], [-3.904, 5.87, 6.254], [-7.791, 5.887, 6.251], [-1.945, 1.959, 7.539], [-5.882, 9.905, 7.535], [-1.962, 5.849, 7.694], [-5.822, 5.931, 7.706], [1.918, 1.942, 7.714], [-6.108, 8.045, 8.973], [-2.058, 7.81, 9.159], [-1.838, 3.824, 9.038], [-7.967, 10.411, 10.105], [1.999, 3.992, 8.967], [-9.954, 7.798, 9.14], [-4.604, 6.091, 9.945], [0.138, 3.223, 10.379], [-7.93, 7.561, 10.535], [-3.797, 3.744, 10.454], [-4.139, 8.557, 10.402], [-6.143, 10.258, 12.024], [-9.827, 9.419, 12.002], [-1.804, 3.95, 12.23], [2.935, 4.782, 11.518], [-2.481, 6.741, 12.059], [0.192, 5.932, 12.186], [-5.285, 7.522, 12.392], [-4.452, 4.786, 12.436], [-7.188, 5.514, 12.451], [0.555, 3.528, 12.636], [-7.806, 8.066, 12.789], [-9.142, 7.417, 14.675], [-7.149, 9.435, 14.677], [-0.609, 2.798, 14.582], [-1.278, 5.478, 14.572], [1.422, 4.801, 14.497], [-1.96, 8.105, 14.646], [-7.728, 11.999, 13.946], [-3.887, 6.167, 14.674], [-3.256, 3.511, 14.672], [-6.522, 6.814, 14.79], [-9.709, 10.049, 14.784], [-4.54, 8.733, 14.852], [-0.155, 4.363, 16.934], [-6.715, 10.922, 17.085], [-5.394, 5.68, 17.054], [-3.414, 7.622, 17.093], [-2.104, 2.38, 16.99], [-8.653, 8.94, 17.12], [-0.844, 6.967, 17.015], [0.468, 1.734, 17.025], [-6.084, 8.302, 17.141], [-2.764, 5.037, 17.019], [2.47, 3.742, 17.038], [-8.015, 6.372, 17.142], [-1.257, 5.468, 19.385], [-7.798, 12.012, 19.472], [-6.492, 6.783, 19.477], [-3.875, 6.125, 19.43], [1.351, 4.819, 19.402], [-9.107, 7.438, 19.509], [-0.607, 2.859, 19.395], [-7.146, 9.399, 19.509], [-1.913, 8.086, 19.426], [-3.217, 3.509, 19.401], [-9.762, 10.052, 19.463], [-4.532, 8.744, 19.496], [-2.357, 6.569, 21.815], [-1.052, 1.344, 21.842], [-7.589, 7.883, 21.914], [0.252, 5.89, 21.771], [-10.211, 8.513, 21.879], [-4.988, 7.204, 21.834], [-1.676, 3.96, 21.768], [-8.22, 10.505, 21.874], [-6.912, 5.281, 21.828], [0.891, 3.321, 21.819], [-5.65, 9.864, 21.882], [-4.335, 4.628, 21.778], [-0.6, 2.856, 24.224], [-7.129, 9.399, 24.292], [-1.908, 8.096, 24.153], [-3.879, 6.121, 24.163], [1.35, 4.804, 24.224], [-9.1, 7.428, 24.305], [-1.251, 5.459, 24.131], [-7.791, 12.002, 24.271], [-6.477, 6.773, 24.286], [-3.214, 3.504, 24.127], [-9.752, 10.051, 24.244], [-4.518, 8.738, 24.197]]}}], "notes_on_the_results": {"notes": ["in its cell the two crystals have mixed, so the interface isn't abrupt: the barrier there is that of the mixed layer found, and not of the contact's own crystal and face, and the interface energy includes the heat of that reaction, as far as this thin cell and short search let it go", "the search could add or remove atoms at the chemical potentials given, as if from a reservoir, and the interface energy includes what that gained; had the two crystals been their only source, with pure elements left over, the same cells would give 1.05 J/m², or less if those elements reacted in turn"]}, "run_times": ["structure search with the learned potential PET-MAD (183 atoms): 705 s on 16 vCPUs (Intel Xeon).", "r²SCAN relaxation in our DFT code (183 atoms): 801 s on 16 vCPUs (AMD EPYC).", "r²SCAN single point in our DFT code (183 atoms): 436 s on 60 vCPUs (AMD EPYC)."]}